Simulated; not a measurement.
{"defect": "a dangling bond on Si, backed by three Si", "passivant": "Cl", "place": "0.6 Å into the Si from interface 1, the upper (001) face of Si under HfO₂", "stack": "HfO₂ on Si(001)", "series": ["one dangling bond's passivants (at H111, a dangling bond on Si, backed by three Si) in a stack of HfO₂ on Si(001), by the passivant", "Cl on the dangling bonds in a stack of HfO₂ on Si(001)"], "model": "The clean cell has 237 atoms and is 10.9 × 10.9 Å in the plane. It repeats 17 Å of Si and 14 Å of amorphous HfO₂, with no vacuum. The cell is a periodic stack of 17 Å of Si(001), at its own r²SCAN lattice in the plane, and 14 Å of amorphous HfO₂, of about 10.0 g/cm³. The channel's two faces have 24 Si–O and 4 Si–H bonds, and 2 Si–Si between their own atoms. The film has just enough oxygen to close every shell. The learned potentials NEP89 and PET-MAD melted the film and cooled it over about 160 ps, with restraints that kept the faces' chosen bonds, the layers and a small dipole, and kept it from crystallising. It was chosen from several such quenches for a clean gap and a weak field in the channel, in r²SCAN. r²SCAN made and undid 24 defects in it, to let it settle, and relaxed its atoms and its period. A real interface has many local structures, and this is only one model.", "method": "Plane-wave PAW DFT in our DFT code, with waves that fade out about a cutoff of 510 eV and end at 561, the one k-point (¼, ¼, ¼) and 0.01 eV of Gaussian smearing. The meta-GGA r²SCAN and the screened hybrid HSE06 each relaxed all the atoms, at a fixed lattice. The learned potential PET-MAD, which knows no charge, relaxed 12 starts of the bare defect and 40 with the passivant, and proposed their forms. Rough neutral single points, and then the relaxed states' orbitals, suggested which charges could be stable with the Fermi level between about -1.6 and 2.7 eV on HSE06's scale below. No charge past ±4 was tried, nor past ±2 in a cell that differs from the clean one only by an O atom or an added H. r²SCAN relaxed the likeliest forms, and any that were built by rule, with the charge +1, 0 or −1 when bare and 0 with the passivant. In each charge that the passivated one held, it also relaxed any new form among the lowest two that another learned potential found from those forms and 32 or more distortions. For the passivated defect that search had two rounds, whose starts and forms are counted together, repeats included. The second had more and other distortions, and handed up to twice as many forms to r²SCAN. HSE06 relaxed the lowest of them, and further starts. Each charge's lowest state was then solved again with a free spin and a search for lower electronic states. A charge counts only if it stays at the defect, and its periodic images are removed by this study's own solution of Komsa and Pasquarello's model for layered dielectrics. The single points are only of the charges that HSE06 holds. So small a cell can't show a shallow level. A layer's band edges are calculated apart, in the same functional on a k-mesh, and lined up by the potential at its inner atoms. They are the bulk material's, and lack a thin layer's confinement, though a monolayer's are those of the lone sheet. A crystal's have r²SCAN's shift from spin–orbit coupling, which nothing else has, and a glass's lie in the tails of its bands. No energy has vibrations or temperature.", "known_errors": "Against 10 measured activation energies of H₂'s reaction with dangling bonds and of the H's loss, with zero-point terms, HSE06 was 0.35 eV off on average (16% of their size). That missed our marks, but beat predicting no change between like cases. The others' mean misses were: HISS 0.36 eV (17%), r²SCAN 0.39 eV (18%). At the Si and Ge of a channel, its barriers counted from H₂ in the gas were on average 0.33 eV too low (21%), and its energies to free an H atom 0.48 eV too high (18%). Some of the measured barriers count from H₂ dissolved in the oxide, which could move that first error by 0.1 eV (6%) either way. Those are all in Si, SiGe, SiC or SiO₂, and no other material's, passivant's or step's energy was checked. r²SCAN's anharmonic X–H stretches were on average 2.6% from 12 measured ones, some of them on free surfaces. That failed our check, as it did no better between like cases than predicting no change. Against 10 measured levels of dangling bonds at Si and SiC under SiO₂, HSE06 was 0.58 eV off on average (28% of the gap). That failed our check, as it did no better between like cases than predicting no change. On Si its +1/0 levels were on average 0.31 eV too low (28%), and its 0/−1 levels 0.13 eV too high (12%). On SiC those of a C adatom over a second-layer C, which may not be the measured centre, were 2.01 eV too high (62%). Against 46 measured levels of main-group defects in bulk crystals, placed in the middle of such stacks' channels, HSE06 gave a value for 43, and was 0.13 eV off on average (7% of the gap). That missed our marks, but beat predicting no change between like cases. Against 24 measured levels of transition metals placed likewise, HSE06 was 0.18 eV off on average (13% of the gap). That passed our check. Against 9 measured levels in insulators, which are less surely assigned, HSE06 gave a value for 7, and was 0.54 eV off on average (8% of the insulator's calculated gap), mostly too low. That missed our marks, but beat predicting no change between like cases. Against 36 measured valence offsets at insulators, HSE06 was 0.73 eV off on average (36% of their size), mostly too low. That missed our marks, but beat predicting no change between like cases. HSE06's isotropic hyperfine couplings were a median of 22% from 9 measured ones. That missed our marks, but beat predicting no change between like cases. This stack's HSE06 barrier for holes from Si into amorphous HfO₂, as a mean over its interfaces, is 0.20 eV (8%) under the median of 6 laboratories' measurements, which span 0.6 eV. This stack's HSE06 barrier for electrons from the valence edge of Si into amorphous HfO₂, as a mean over its interfaces, is 0.07 eV (2%) under one laboratory's measurement. A 4×4 k-mesh moved r²SCAN's formation energies of seven defects by up to 0.03 eV (about 1%) in a stack on Si that is 12 Å wide, and a Si vacancy's by 0.18 eV (about 5%) in one of 11 Å. The search for forms had one round unless the method says two, and it can miss a lower one, above all in a glass. After one round, a harder search put some charge over 0.1 eV lower in r²SCAN in 18 of 70 random defects, by 0.55 eV on average (19% of those formation energies) and up to 1.3. After two, a third round did so in 8 of 50 others, by 0.47 eV on average (23% of those formation energies) and up to 1.0. A state with fewer than two unpaired electrons had our DFT code's light search for lower electronic states, and its standard one lowered none of 180 such states. In 139 defects, VASP's r²SCAN levels on the same structures differed by 0.02 eV on average (0.8% of the first layer's HSE06 gap). In 73 cases drawn at random, a wider search from another seed found a passivated form over 0.1 eV lower in r²SCAN for 21, by up to 3.44 eV (74% of its binding energy). In 69 cases, VASP's r²SCAN binding energy on the same structures differed by 0.03 eV on average (0.5%).", "notes": ["The stack was built round an H atom at this site, so a larger passivant may have less room than one that was there as the insulator grew.", "In each charge the search preferred forms in which the passivant stays as a cap on that atom. One with other bonds can be lower.", "Bare: In r²SCAN charge +1 lies 0.39 eV lower, by its relaxation alone, once the defect has moved to a site nearby, which isn't counted here.", "With the passivant: No other charge was run, as no form had an orbital at the defect that could take one in that range. This cell can't show a shallow level.", "With the passivant: The defect may have further levels in its own layer's wider gap, since a charge whose orbital lies in the bands of Si can't be kept on it here."], "conventions": "Edges, levels and orbitals count from each functional's own valence edge of Si, where that layer comes nearest to the bare defect. A built-in field makes that edge vary with depth, which moves any energy that changes the charge. A binding energy is what it takes to remove the passivant, and a reaction energy is negative where passivation gives energy off. An energy at an edge or at mid-gap has the Fermi level there in Si, and each defect in its lowest held charge. Atoms keep their numbers in the clean stack, added ones follow those, and z runs across the layers. Each near atom is at its periodic image nearest the defect, so a bond may cross the cell's edge. An IAO charge is an atom's charge in our DFT code's intrinsic atomic orbitals.", "band_edges_eV": {"HSE06": {"Si": {"valence": 0.0, "conduction": 1.13}, "amorphous HfO₂": {"valence": -2.18, "conduction": 3.38}}, "HISS": {"Si": {"valence": 0.0, "conduction": 1.41}, "amorphous HfO₂": {"valence": -2.5, "conduction": 3.86}}, "TASK": {"Si": {"valence": 0.0, "conduction": 1.0}, "amorphous HfO₂": {"valence": -1.91, "conduction": 3.41}}, "r²SCAN": {"Si": {"valence": 0.0, "conduction": 0.76}, "amorphous HfO₂": {"valence": -1.67, "conduction": 2.78}}, "G₀W₀ from HSE06, in the bulk crystal, on HSE06's scale, with no like correction to the defect's levels": {"known_error": "G₀W₀'s edges aren't shown to be better than the hybrids'. It has no vertex terms or vibrations, its gap of Si is 1.41 eV, or 26% over the 1.12 measured at room temperature, and a start from r²SCAN made seven crystals' gaps 6 to 15% narrower.", "Si": {"valence": -0.55, "conduction": 0.86}}}, "binding_energy_eV": {"against a free Cl atom": {"with both in charge 0": {"HSE06": 3.04, "HISS": 3.08, "r²SCAN": 3.18}, "at the valence edge": {"HSE06": 2.99, "HISS": 2.91, "r²SCAN": 3.18}, "at mid-gap": {"HSE06": 3.04, "HISS": 3.08, "r²SCAN": 3.18}, "at the conduction edge": {"HSE06": 2.77, "HISS": 2.86, "r²SCAN": 3.04}}}, "reaction_energy_at_mid-gap_eV": {"exchanging atoms with Cl₂ molecules": {"HSE06": -1.73, "HISS": -1.87, "r²SCAN": -1.88}, "from HCl, giving off 1/2 H₂": {"HSE06": -0.75, "HISS": -0.85, "r²SCAN": -0.91}}, "effect on the gap of Si": {"bare, it has a deep level in the gap; with the passivant, it is neutral across the gap": ["HSE06", "HISS", "r²SCAN"]}, "lowest_held_charges_as_the_Fermi_level_rises_through_that_gap": {"bare": {"HSE06": ["+1", "0", "−1"], "HISS": ["+1", "0", "−1"], "TASK": ["0", "−1"], "r²SCAN": ["0", "−1"]}, "passivated": {"HSE06": ["0"], "HISS": ["0"], "r²SCAN": ["0"]}}, "charge_transition_levels_eV": {"bare": {"+1/0": {"HSE06": 0.05, "HISS": 0.17, "TASK": -0.21, "r²SCAN": -0.2}, "0/−1": {"HSE06": 0.85, "HISS": 1.19, "TASK": 0.73, "r²SCAN": 0.62}}, "passivated": "No deep level was found."}, "agreement_of_the_functionals": {"spread_of_the_binding_energy_at_mid-gap": "0.14 eV, or 5% of HSE06's binding energy", "all_give_the_reaction_with_the_elements_one_sign": true, "all_give_one_effect_on_the_gap": true}, "bare_at_mid-gap_in_HSE06": [{"charge": "0", "net_spin_moment_mu_B": 1, "atoms": [{"atom": "Si100", "bonds_angstrom": {"Si91": 2.335, "Si92": 2.346, "Si99": 2.398}, "bond_angles_degrees": [109.0, 109.1, 112.7], "iao_charge": -0.06, "iao_charge_in_the_clean_stack": 0.05}], "largest_move_of_a_host_atom_angstrom": {"within 5 Å": 0.07, "beyond": 0.04}, "hirshfeld_spins": {"Si100": 0.55}, "hyperfine_couplings_MHz": [{"atom": "Si100", "isotope": "Si-29", "isotropic": -261.6, "principal_values": [-398.8, -193.5, -192.5]}, {"atom": "Si83", "isotope": "Si-29", "isotropic": -50.0, "principal_values": [-55.9, -47.8, -46.2]}, {"atom": "Si84", "isotope": "Si-29", "isotropic": -47.3, "principal_values": [-51.9, -46.0, -44.1]}, {"atom": "Si99", "isotope": "Si-29", "isotropic": -8.1, "principal_values": [-16.4, -4.9, -3.0]}], "localised_orbitals": [{"eV": -0.22, "spin": "up", "filling": 1.0, "share_on_the_near_atoms": 0.42, "largest_shares": {"Si100": 0.2, "Si83": 0.03}}, {"eV": 1.2, "spin": "down", "filling": 0.0, "share_on_the_near_atoms": 0.69, "largest_shares": {"Si100": 0.35, "Si99": 0.05}}], "included_correction_for_periodic_images_eV": 0.0}], "passivated_in_HSE06": [{"charge": "0", "net_spin_moment_mu_B": 0, "atoms": [{"atom": "Cl238", "bonds_angstrom": {"Si100": 2.082}, "iao_charge": -0.24}, {"atom": "Si100", "bonds_angstrom": {"Cl238": 2.082, "Si91": 2.354, "Si92": 2.376, "Si99": 2.395}, "bond_angles_degrees": [87.7, 105.2, 111.4, 111.8, 113.9, 124.9], "iao_charge": 0.23, "iao_charge_in_the_clean_stack": 0.05}], "new_bonds_angstrom": {"Si100–Cl238": 2.08}, "largest_move_of_a_host_atom_angstrom": {"within 5 Å": 0.31, "beyond": 0.09}, "included_correction_for_periodic_images_eV": 0.0, "near_atoms_angstrom": {"Si100": [0.21, -0.16, -1.01], "Cl238": [-0.21, 0.16, 1.01], "Si99": [-1.42, -1.92, -0.96], "Si91": [-0.53, 1.78, -2.11], "O110": [-1.81, -2.38, 0.54], "Si92": [2.29, -0.91, -1.86], "O192": [2.37, 0.35, 2.11], "O164": [0.1, 2.81, 2.12], "O106": [-3.33, 1.87, -0.3], "Si96": [-3.1, -0.85, -2.18], "Hf224": [2.1, 2.46, 2.24], "O157": [-2.4, 1.21, 2.88], "Si83": [-1.85, 0.53, -3.6], "O210": [-0.07, 0.12, 4.12], "Hf182": [1.75, -0.92, 3.65], "Si89": [-0.31, -3.61, -2.09], "Si84": [1.01, -2.2, -3.44], "Hf146": [-2.39, -2.71, 2.42], "Hf168": [-0.73, 2.05, 4.01]}}], "higher_forms_with_the_passivant": {"charge 0": {"HSE06": [{"eV_higher": 0.17, "net_spin_moment_mu_B": 0, "new_bonds_angstrom": {"Si100–Cl238": 2.11}, "broken_bonds_angstrom": {"O164–Hf168": 3.68}}], "r²SCAN": [{"eV_higher": 0.17, "net_spin_moment_mu_B": 0, "new_bonds_angstrom": {"Si100–Cl238": 2.12}, "broken_bonds_angstrom": {"O164–Hf168": 3.71}}]}}, "run_times": ["r²SCAN relaxation in our DFT code, 15 runs (236 to 237 atoms): 114 to 410 s each on 16 vCPUs (AMD EPYC, Intel Xeon, Intel Xeon 6975P-C).", "search of the defect's forms with the learned potential PET-MAD, 3 runs (236 to 237 atoms): 147 to 252 s each on 16 vCPUs (AMD EPYC, Intel Xeon).", "r²SCAN single point with a search for lower states in our DFT code, 5 runs (236 to 237 atoms): 243 to 712 s each on 16 vCPUs (AMD EPYC, AMD EPYC 9755).", "r²SCAN rough single points on the proposed forms in our DFT code, 2 runs (236 to 237 atoms): 102 to 141 s each on 16 vCPUs (AMD EPYC, Intel Xeon 6975P-C).", "HSE06 relaxation in our DFT code, 3 runs (237 atoms): 618 to 1,651 s each on 16 vCPUs (AMD EPYC, Intel Xeon).", "HSE06 single point with a search for lower states in our DFT code, 2 runs (237 atoms): 1,194 to 2,333 s each on 32 vCPUs (AMD EPYC, Intel Xeon).", "HSE06 relaxation in our DFT code, 3 runs (236 atoms): 21 to 43 s each on one H200.", "HSE06 single point with a search for lower states in our DFT code, 3 runs (236 atoms): 56 to 67 s each on one H200.", "HISS single point with a search for lower states in our DFT code, 3 runs (236 atoms): 71 to 94 s each on one H200.", "HISS single point with a search for lower states in our DFT code, 2 runs (237 atoms): 1,365 to 2,551 s each on 32 vCPUs (AMD EPYC, Intel Xeon).", "TASK single point with a search for lower states in our DFT code, 4 runs (236 to 237 atoms): 240 to 471 s each on 16 vCPUs (AMD EPYC).", "relaxations with a learned potential, and not DFT, 2 runs (237 atoms): 7 to 9 s each on one shared H100."]}